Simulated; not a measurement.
{"property": "formation energy and charge levels of a defect in a 2D semiconductor or insulator", "host": "monolayer TiS₃ (ZrSe₃ type)", "formula": "TiS3", "defect": "N on an outer site of S", "symbol": "N_S", "series": ["Atoms on an outer site of S, in monolayer TiS₃, with what is put in changing", "Monolayers with N on the site of an anion, with the host changing"], "method": "Plane-wave PAW DFT in our DFT code, on a free-standing monolayer that repeats only in its plane, with no symmetry and no vibrations. r²SCAN+rVV10 made 76 rough relaxations in a cell of 64 sites at one k-point, from different sites, remade bonds, random moves and net spins, and from the lowest neutral shapes among 120 relaxations in the learned potential PET-MAD and in another. r²SCAN+rVV10 relaxed the lowest few at each charge in the main cell of 192 sites at Γ, and HSE06, which has no dispersion here, relaxed the lowest few of those, and each charge's shape at the next. r²SCAN+rVV10 also tried HSE06's lowest. rev-vdW-DF2 relaxed only r²SCAN+rVV10's lowest, or failing that HSE06's. Each of these three functionals has its own lattice, which is held. Forces were brought under 0.025 eV/Å. The charges from −2 to +2 were tried. The screened hybrid is a single point on HSE06's structure. It is r²SCAN with a share of exact exchange that follows the sheet's calculated screening, from 8% at short range to 100% at long range. Spin–orbit coupling is only in the values that name it, which are single points with any moment along the normal. Each listed charge's lowest state in the main cell was tested by our DFT code's search for lower electronic states. A charged cell is corrected to a lone defect by our own form of the dielectric-slab correction (after Komsa and others, Phys. Rev. X 4, 031044), with r²SCAN+rVV10's static polarisabilities and the far atoms' potentials.", "lab_check_and_known_error": "This kind missed its lab check for levels, sites and ionisation energies, and passed it for the type of doping. The levels were measured by tunnelling in Mo and W dichalcogenides on substrates, while these sheets are free, and are themselves uncertain by 0.1 to 0.35 eV. With spin–orbit shifts added, HSE06's one-electron levels missed 21 measured depths by 0.30 eV on average (14% of the gap, against a mark of 10%), mostly by being shallower, and ordered 87% of clearly different pairs rightly. Its charge transition levels missed 12 by 0.29 eV (15%), the screened hybrid's by 0.27 (14%), and both ordered only 55% rightly. HSE06 had the measured type of doping in 24 of 26 cases, and the site, shape or spin in 10 of 14, some of them measured on thicker crystals, and two hosts' ionisation energies missed by 3% on average. Before doubtful measurements were set aside those were 25 of 29, 10 of 15 and, for three hosts, 6%. No formation energy was checked against a measurement. In r²SCAN+rVV10, and mostly in Mo and W dichalcogenides, a cell about twice as large moved formation energies and levels by 0.02 eV on average (under 1% of the mean energy or gap), though a shallow carrier's can move by 0.2. In that functional VASP repeated 49 formation energies to 0.02 eV on average (0.7% of their mean size), and 99 levels to under 0.01 eV (0.3% of the gap). In 59 cases from across this kind, a search with three times the starts found an HSE06 state that was over 0.1 eV lower (4% of a typical gap) at 10 of 195 charges, by up to 0.85 eV, though at none in a Mo or W dichalcogenide.", "definitions": "A defect counts as named while its guests stay near their sites and no other atom leaves its own by most of a bond. Other defects of the same atoms, such as swaps, weren't searched in full. Charge transition levels are thermodynamic, between the lowest shapes and spins found at each charge, and include the weakly screened energy of charging a sheet in vacuum. Of the band gaps, only the screened hybrid's and G₀W₀'s have that energy too, so a level just beyond another method's edge (a negative depth) can be inside a free sheet's gap. The screened hybrid's depths can be a few tenths of an eV too large, as its gap is mostly wider than G₀W₀'s and lacks spin–orbit coupling. A substrate or a dielectric would narrow the gap, and make donors and acceptors shallower. A carrier spreads over the cell if its mean weight on the outer half of the atoms is over 60% of that on all. A charge that is only such a carrier isn't counted, and a method that doesn't hold a charge has no value for its levels. A defect that is positive at mid-gap acts as a donor, and one that is negative as an acceptor, while a neutral one may still be a deep trap. There two charges are given where a level lies within 0.1 eV, and a neutral defect's spread carrier counts as given up. The screening length is 2π times the in-plane polarisability. One-electron levels are Kohn–Sham eigenvalues above that method's valence band, aligned by the far atoms with no charge correction. They're among the ten bands on either side of the last filled one, less those that spread over the cell. Without spin or spin–orbit coupling each holds two electrons. HSE06's solid reservoirs have r²SCAN+rVV10's cells, which are scaled to its own minimum unless they hold layers, chains or molecules. In a limit that is rich in one of the host's elements, the monolayer sets the other's, and no further compound is considered. A method in which the monolayer is unstable against its elements has no such limits. Heights count from the bent sheet, and nearest atoms are in Å from the defect's middle, with z along the normal. Moments are Hirshfeld's. A small v is a vacancy.", "notes": ["N_S(+1) is counted, in r²SCAN+rVV10 and the runs that start from it, with another shape. There: One N lies 1.08 Å inwards and 0.64 Å sideways from a site of S, with 1 S at 1.64 Å and 2 Ti at 2.01 Å.", "At the charge +2, r²SCAN+rVV10 didn't hold a further hole at the defect.", "At the charge -2, r²SCAN+rVV10 didn't hold a further electron at the defect."], "host_values": {"lattice_constants_Å": {"HSE06": [3.395, 5.007], "r²SCAN+rVV10": [3.401, 5.007], "rev-vdW-DF2": [3.396, 4.993]}, "bonds_in_HSE06_Å": {"S–S": [2.03], "Ti–S": [2.44, 2.47, 2.66]}, "band_gap_eV": {"HSE06": 1.09, "screened hybrid": 1.51, "r²SCAN+rVV10": 0.52, "rev-vdW-DF2": 0.3, "r²SCAN+rVV10 with spin–orbit coupling": 0.52, "G₀W₀ from r²SCAN, on HSE06's structure": 1.37}, "valence_band_from_the_vacuum_eV": {"HSE06": -5.76, "screened hybrid": -6.03, "r²SCAN+rVV10": -5.59, "rev-vdW-DF2": -5.58, "r²SCAN+rVV10 with spin–orbit coupling": -5.59}, "static_screening_length_in_r²SCAN+rVV10_Å": 69.6, "formation_energy_eV_per_formula_unit": {"HSE06": -4.48, "r²SCAN+rVV10": -4.47, "rev-vdW-DF2": -4.16}}, "formation_energy_when_neutral_eV": {"caution": "Some of these results are doubtful; see the notes after them.", "from N₂ gas and α-S": {"HSE06": 1.98, "r²SCAN+rVV10": 1.72, "rev-vdW-DF2": 1.59}, "on the two limits": "They are lower bounds, since a guest's own compounds with the host's elements may form first, which can raise them by several eV.", "Ti-rich, with N from N₂ gas": {"HSE06": 0.48, "r²SCAN+rVV10": 0.23, "rev-vdW-DF2": 0.2}, "S-rich, with N from N₂ gas": {"HSE06": 1.98, "r²SCAN+rVV10": 1.72, "rev-vdW-DF2": 1.59}, "notes_on_the_results": {"caution": ["In rev-vdW-DF2 a carrier spreads over the cell, unlike in HSE06."]}}, "charge_with_the_Fermi_level_at_mid_gap": {"HSE06": "0 or -1", "screened hybrid": "0 or -1", "r²SCAN+rVV10": "0 or -1", "rev-vdW-DF2": "-1"}, "charges_stable_within_the_gap": {"HSE06": [0, -1], "screened hybrid": [0, -1]}, "charge_transition_levels": [{"transition": "(+1/0)", "caution": "Some of these results are doubtful; see the notes after them.", "from_the_vacuum_eV": {"HSE06": -6.03, "screened hybrid": -6.17, "r²SCAN+rVV10": -6.1, "rev-vdW-DF2": -6.16, "r²SCAN+rVV10 with spin–orbit coupling": -6.09}, "above_the_valence_band_eV": {"HSE06": -0.27, "screened hybrid": -0.14, "r²SCAN+rVV10": -0.51, "rev-vdW-DF2": -0.58, "r²SCAN+rVV10 with spin–orbit coupling": -0.51}, "below_the_conduction_band_eV": {"HSE06": 1.36, "screened hybrid": 1.65, "r²SCAN+rVV10": 1.03, "rev-vdW-DF2": 0.88, "r²SCAN+rVV10 with spin–orbit coupling": 1.03}, "notes_on_the_results": {"caution": ["In rev-vdW-DF2 a carrier spreads over the cell, unlike in HSE06. At the charge +1, r²SCAN+rVV10 has another shape or spin than HSE06, and rev-vdW-DF2 starts from that. At the charge +1 the carrier is lower when spread over the cell in HSE06, where a higher state that holds it is counted."]}}, {"transition": "(0/-1)", "caution": "Some of these results are doubtful; see the notes after them.", "from_the_vacuum_eV": {"HSE06": -5.24, "screened hybrid": -5.26, "r²SCAN+rVV10": -5.27, "rev-vdW-DF2": -5.29, "r²SCAN+rVV10 with spin–orbit coupling": -5.27}, "above_the_valence_band_eV": {"HSE06": 0.53, "screened hybrid": 0.77, "r²SCAN+rVV10": 0.32, "rev-vdW-DF2": 0.29, "r²SCAN+rVV10 with spin–orbit coupling": 0.32}, "below_the_conduction_band_eV": {"HSE06": 0.56, "screened hybrid": 0.74, "r²SCAN+rVV10": 0.2, "rev-vdW-DF2": 0.01, "r²SCAN+rVV10 with spin–orbit coupling": 0.2}, "notes_on_the_results": {"caution": ["In rev-vdW-DF2 a carrier spreads over the cell, unlike in HSE06."]}}], "agreement_of_the_methods": "HSE06, r²SCAN+rVV10 and rev-vdW-DF2 agree on the sign of the formation energy from the elements, and span 0.39 eV, or 20% of the largest. HSE06, screened hybrid, r²SCAN+rVV10 and rev-vdW-DF2 agree on its charge at mid-gap, though a level lies close to there. From the vacuum, the 4 functionals' (+1/0) levels span 0.14 eV, or 13% of HSE06's gap. From the vacuum, the 4 functionals' (0/-1) levels span 0.05 eV, or 5% of HSE06's gap.", "states": [{"charge": 1, "method": "HSE06", "net_spin_μB": 0, "structure": "One N lies 1.40 Å inwards and 0.73 Å sideways from a site of S, with 2 S at 1.72 and 1.87 Å and 2 Ti at 1.97 Å.", "Bader_charges_e": ["N -1.18"], "one_electron_levels_in_the_gap_eV": {"HSE06": ["0.97: empty, 67% on Ti, 32% on S"], "r²SCAN+rVV10 with spin–orbit coupling": ["0.21 (×2): empty"]}, "charge_correction_eV": 0.71, "nearest_atoms": ["N 0.00 -0.36 1.39", "S -0.01 -1.56 2.62", "S 0.00 -0.69 -0.44", "Ti -1.95 -0.61 1.26", "Ti 1.95 -0.61 1.25", "S 0.00 3.24 2.77", "S 1.74 1.84 0.43", "S -1.74 1.84 0.43", "S 1.74 -3.13 0.43", "S -1.75 -3.13 0.43", "S 3.41 0.38 2.83", "S -3.42 0.38 2.83", "Ti 0.00 1.88 -1.30"]}, {"charge": 0, "method": "HSE06", "net_spin_μB": 1, "structure": "One N lies 0.64 Å inwards and 0.41 Å sideways from a site of S, with 1 S at 1.64 Å and 2 Ti at 2.01 Å.", "largest_moments_μB": ["N 0.37", "S 0.36", "Ti 0.05", "Ti 0.05"], "Bader_charges_e": ["N -1.25"], "one_electron_levels_in_the_gap_eV": {"HSE06": ["0.81: down, empty, 45% on S, 35% on Ti, 20% on N"], "r²SCAN+rVV10 with spin–orbit coupling": ["0.24: empty"]}, "nearest_atoms": ["N 0.00 0.00 2.15", "S -0.01 -1.40 2.99", "Ti -1.71 -0.62 1.28", "Ti 1.71 -0.62 1.28", "S 0.00 -0.64 -0.53", "S 0.00 3.26 2.74", "S -1.70 1.88 0.39", "S 1.70 1.88 0.39", "S -3.32 0.40 2.81", "S 3.32 0.40 2.81"], "next_states_found": [{"higher_by_eV": {"HSE06": 0.19}, "net_spin_μB": 1, "structure": "One N lies 0.55 Å inwards and 0.24 Å sideways from a site of S, with 1 S at 1.71 Å and 2 Ti at 1.96 Å."}]}, {"charge": -1, "method": "HSE06", "net_spin_μB": 0, "structure": "One N lies 0.55 Å inwards and 0.24 Å sideways from a site of S, with 1 S at 1.71 Å and 2 Ti at 1.96 Å.", "Bader_charges_e": ["N -1.18"], "one_electron_levels_in_the_gap_eV": {"HSE06": [], "r²SCAN+rVV10 with spin–orbit coupling": []}, "charge_correction_eV": 0.71, "nearest_atoms": ["N 0.00 0.00 2.24", "S 0.00 -1.55 2.98", "Ti -1.57 -0.75 1.35", "Ti 1.57 -0.75 1.35", "S 0.00 3.10 2.74", "S 0.00 -0.82 -0.54", "S -1.68 1.74 0.38", "S 1.68 1.74 0.38", "S -3.34 0.25 2.81", "S 3.34 0.25 2.81"]}], "lowest_neutral_shapes_of_the_search": [{"method": "r²SCAN+rVV10, roughly, in the small cell", "above_the_lowest_eV": 0.0, "net_spin_μB": 1, "structure": "One N lies 0.64 Å inwards and 0.39 Å sideways from a site of S, with 1 S at 1.65 Å and 2 Ti at 2.02 Å."}, {"method": "r²SCAN+rVV10, roughly, in the small cell", "above_the_lowest_eV": 1.0, "net_spin_μB": 1, "structure": "One N lies 1.43 Å from the sheet's middle plane, with 1 S at 1.58 Å and 1 Ti at 1.88 Å. A site of S is empty, and around it S–Ti is 2.31 Å, against 2.49 Å in the perfect sheet. Of the host's atoms, these have drawn apart: S–Ti from 2.66 to 3.20 Å."}, {"method": "r²SCAN+rVV10, roughly, in the small cell", "above_the_lowest_eV": 1.94, "net_spin_μB": 1, "structure": "One S lies 0.05 Å inwards and 1.01 Å sideways from a site of S, with 1 N at 1.56 Å and 2 Ti at 2.54 Å. One N lies 1.51 Å outwards and 0.96 Å sideways from a site of S, with 1 S at 1.56 Å. From it, that site's other neighbours are 2 Ti at 3.74 Å. Those two sites are 2.04 Å apart, in one plane of atoms."}], "run_times": ["r²SCAN+rVV10 single point in our DFT code (64 atoms): 19 s on 4 vCPUs (AMD EPYC).", "r²SCAN+rVV10 rough relaxations of the search, up to eight in turn, in our DFT code, 17 runs (64 atoms): 49 to 2,245 s each on 4 vCPUs (AMD EPYC, Intel Xeon).", "relaxations with a learned potential, and not DFT (64 atoms): 17 s on one shared H100.", "relaxations with the learned potential PET-MAD, and not DFT (64 atoms): 175 s on 16 vCPUs (AMD EPYC).", "r²SCAN+rVV10 single point in our DFT code, 4 runs (192 atoms): 76 to 91 s each on 16 vCPUs (AMD EPYC, AMD EPYC 9R45).", "r²SCAN+rVV10 relaxation in our DFT code, in which at least one calculation stopped for want of memory, 2 runs (192 atoms): 425 to 599 s each on 16 vCPUs (AMD EPYC, Intel Xeon).", "r²SCAN+rVV10 relaxation in our DFT code, 2 runs (192 atoms): 16 to 25 s each on one H100.", "r²SCAN+rVV10 relaxation in our DFT code, 4 runs (192 atoms): 128 to 552 s each on 16 vCPUs (AMD EPYC, Intel Xeon).", "HSE06 single point in our DFT code (192 atoms): 16 s on one H200.", "HSE06 relaxation in our DFT code, 8 runs (192 atoms): 18 to 39 s each on one H100.", "HSE06 search for a lower electronic state in our DFT code, 3 runs (192 atoms): 69 to 91 s each on one H100.", "r²SCAN+rVV10 search for a lower electronic state in our DFT code, in which at least one calculation stopped for want of memory, 2 runs (192 atoms): 371 to 773 s each on 16 vCPUs (AMD EPYC, Intel Xeon).", "r²SCAN+rVV10 search for a lower electronic state in our DFT code, 2 runs (192 atoms): 33 to 37 s each on one H100.", "screened hybrid single point in our DFT code (192 atoms): 53 s on one H100.", "screened hybrid single point with a search for a lower electronic state in our DFT code, 3 runs (192 atoms): 80 to 184 s each on one H100.", "rev-vdW-DF2 single point in our DFT code (192 atoms): 164 s on 16 vCPUs (AMD EPYC 9755).", "rev-vdW-DF2 relaxation with a search for a lower electronic state in our DFT code, 3 runs (192 atoms): 140 to 829 s each on 16 vCPUs (AMD EPYC).", "r²SCAN+rVV10 spin–orbit single point in our DFT code (192 atoms): 19 s on one H100.", "r²SCAN+rVV10 spin–orbit single point with a search for a lower electronic state in our DFT code, 3 runs (192 atoms): 37 to 82 s each on one H100.", "r²SCAN+rVV10 search for a lower electronic state in our DFT code (192 atoms): 1,150 s on 16 vCPUs (Intel Xeon).", "r²SCAN+rVV10 single point in our DFT code, in which at least one calculation stopped for want of memory (192 atoms): 137 s on 16 vCPUs (AMD EPYC).", "r²SCAN+rVV10 single point in our DFT code (192 atoms): 22 s on one H100."]}